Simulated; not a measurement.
{"formula": "Y2Ti2O7", "space_group": "Fd-3m", "property": "dielectric response", "method": {"name": "r²SCAN perturbation theory, at 0 K", "program": "dft", "known_error": "In our tests against measurements, in r²SCAN, electronic permittivities over 5, in transition metals' compounds, were typically 16% too high (12 crystals), and static ones over 40 were from 6 to 130% too high, the largest worst (8, mostly measured at room temperature)."}, "notes": ["The indices and the reflectance, at normal incidence, hold well below the gap and above the vibrations, and the polarisability is by Clausius and Mossotti's relation.", "Tensors have x along a and y in the plane of a and b, and a Born tensor is that of the atom at its site's listed position, with a row for each direction of the field. An element's sites are numbered in the structure's order.", "The listed frequencies are harmonic, at Γ and transverse, with each degenerate set given once. Stability away from Γ wasn't calculated.", "The remaining notes are on the crystal's structure and ground state.", "A real form can lie above another if it is made at high pressure or temperature. DFT can also misrank two forms, as r²SCAN puts rutile above anatase, and hcp Co above bcc.", "In a wide-gap oxide of Ti, V, Nb, Ta, Mo or W, the gap in r²SCAN is typically 0 to 15% below the measured edge of absorption, by our tests."], "values": {"static_permittivity": 218, "electronic_permittivity": 5.38, "ionic_permittivity": 213, "refractive_index": 2.32, "principal_refractive_indices": [2.32, 2.32, 2.32], "birefringence": 0.0, "reflectance_below_the_gap": 0.158, "electronic_polarisability_Å3_per_formula_unit": 18.2, "static_permittivity_tensor": [[218, 0, 0], [0, 218, 0], [0, 0, 218]], "electronic_permittivity_tensor": [[5.38, 0, 0], [0, 5.38, 0], [0, 0, 5.38]], "born_charges_e": [{"site": "Y", "mean": 3.92, "tensor": [[3.92, 0.02, 0.02], [0.02, 3.92, 0.02], [0.02, 0.02, 3.92]]}, {"site": "Ti", "mean": 6.48, "tensor": [[6.48, -0.09, -0.09], [-0.09, 6.48, -0.09], [-0.09, -0.09, 6.48]]}, {"site": "O1", "mean": -2.67}, {"site": "O2", "mean": -3.02, "tensor": [[-2.42, 0, 0], [0, -3.32, -1.49], [0, -1.49, -3.32]]}], "infrared_active_frequencies_cm-1": [62, 128, 187, 250, 367, 445, 544], "permittivity_that_each_adds": [145, 53.8, 6.85, 2.45, 4.28, 0.33, 0.17], "other_optical_frequencies_cm-1": [34, 60, 95, 184, 264, 296, 297, 307, 326, 398, 419, 445, 485, 509, 546, 572, 584, 785], "highest_polar_longitudinal_frequency_cm-1": 732}, "measured": ["Measured: refractive index 2.34 (quoted bulk value)."], "structure": {"origin_choice": 2, "cell": {"a": 10.095}, "sites": [["Y", "16c", 0, 0, 0], ["Ti", "16d", 0.5, 0.5, 0.5], ["O", "8a", 0.125, 0.125, 0.125], ["O", "48f", 0.4204, 0.125, 0.125]], "relaxed_in": "r²SCAN", "starting_structure": "a measured one from the Crystallography Open Database"}, "ground_state": {"method": "r²SCAN", "program": "dft", "energy_above_hull_meV_per_atom": 9, "magnetic_order": "none"}, "notes_on_the_results": {"notes": ["Of the 213 that the ions add to the mean permittivity, 145 comes from the vibration at 62 cm⁻¹ (kinetic energy 79% Ti and 16% Y) and 53.8 from that at 128 cm⁻¹ (59% Y and 40% O). The polar vibrations' mean frequency, weighted by what each adds and taken over inverse squares, is 72 cm⁻¹.", "The lowest optical vibration's kinetic energy is 64% Y and 36% Ti, and the highest one's 100% O.", "The structure's symmetry forbids piezoelectricity.", "The remaining notes are on the crystal's structure and ground state.", "The crystal lies 9 meV per atom above another structure of this formula, one built by analogy with a form of Nd₂Ti₂O₇, in space group P2_1."]}, "run_times": {"this_property": ["r²SCAN DFPT Γ-point phonons, permittivity and Born charges with their ground state (22 atoms, 4×4×4 k-mesh, 6×6×6 k-mesh for the field's response in a reduced basis): 8.6 min on 16 vCPUs (Intel Xeon)."]}}